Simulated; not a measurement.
{"formula": "VMo2Mn5B2", "space_group": "P4/mbm", "property": "plasma frequency and Fermi velocity", "method": {"name": "r²SCAN", "program": "The DFT code and BoltzTraP2 26.3.1", "known_error": "In our tests on 28 metals, its plasma frequencies missed the measured ones by 13% in the median and were mostly too high, most of all in the magnets Fe and FeSn, at 1.7 and 2.6 times the measured."}, "notes": ["BoltzTraP2 interpolated the bands from 250 irreducible k-points. The sums over the Fermi surface are at 300 K, without spin–orbit coupling. The plasma frequency is Drude's, unscreened. All electrons are taken to have one mean free path λ, which isn't calculated. Correlations that make electrons heavier are left out.", "These are the figures of the magnetic order that is given, and can change much with that order.", "The remaining notes are on the crystal's structure and ground state.", "r²SCAN can give a metal moments that are too large, or that the real one lacks, and can choose the wrong order."], "structure": {"cell": {"a": 8.527, "c": 3.108}, "sites": [["V", "2a", 0, 0, 0], ["Mo", "4g", 0.1742, 0.6742, 0], ["Mn", "2c", 0, 0.5, 0.5], ["Mn", "8j", 0.0673, 0.2144, 0.5], ["B", "4g", 0.3797, 0.8797, 0]], "relaxed_in": "r²SCAN", "starting_structure": "a calculated one from the Alexandria database"}, "values": {"plasma_frequency_eV": 2.64, "rms_fermi_velocity_1e5_m_per_s": 2.1, "resistivity_times_mean_free_path_1e-16_ohm_m2": 16.8, "lowest_plasma_frequency_eV": 2.2, "highest_plasma_frequency_eV": 3.35, "resistivity_times_mean_free_path_along_best_axis_1e-16_ohm_m2": 10.8, "resistivity_times_mean_free_path_along_worst_axis_1e-16_ohm_m2": 23.5, "spin_polarisation_of_current_percent": -3}, "ground_state": {"method": "r²SCAN", "program": "dft", "energy_above_hull_meV_per_atom": 158, "magnetic_order": "ferrimagnetic"}, "notes_on_the_results": {"notes": ["The plasma frequency is 2.20 eV in the ab plane and 3.35 along c, with a root mean square of 2.64.", "The resistivity times λ is 23.5 × 10⁻¹⁶ Ω m² in the ab plane and 10.8 along c, with a harmonic mean of 16.8.", "The mean plasma frequency is 1.84 eV for the majority spin and 1.90 eV for the minority spin, which add in squares. In these sums the two spins have 0.32 and 0.36 states per eV and atom, with root-mean-square velocities of 2.13 and 2.07 × 10⁵ m/s. With one relaxation time, the current's spin polarisation is 3%, in favour of the minority spin."]}, "run_times": {"this_property": ["r²SCAN single point with band energies, 5 runs (20 atoms, 352 k-points, spin-polarised): from 44 s (bands at 50 k-points) to 2.3 min (bands at 250 k-points) on 16 vCPUs (Intel Xeon), summing to 6.5 min.", "BoltzTraP2, band interpolation and Boltzmann transport, 3 runs (20 atoms, 23 bands): from 5 s (112 irreducible k-points) to 8 s (250 irreducible k-points) on 4 vCPUs (AMD EPYC), summing to 19 s.", "Together these used 1.7 vCPU-hours."]}}